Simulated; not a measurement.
{"formula": "SrLaAlO4", "space_group": "I4mm", "property": "Bader charges", "method": {"name": "r²SCAN, with Bader's analysis of the density", "program": "our DFT code", "known_error": "In our tests on over 100 crystals, our DFT code's and VASP's mean charges of an element differed by 0.01 e in the median, and by about 0.3 e at most, in perchlorates, where our DFT code's match a calculation with all the electrons."}, "notes": ["Sites are numbered by element in the order of the structure's list, and are given only where an element's atoms differ by 0.05 e or more.", "A Bader charge is not an oxidation state: in a salt it's usually smaller, and in an alloy it also counts how the atoms share the space.", "Our own script averages the atoms' charges, and gives any maximum of the density on a bond between two like atoms of a non-metal or metalloid to those atoms.", "The remaining notes are on the crystal's structure and ground state.", "The gap in r²SCAN is typically 20 to 30% too narrow, by our tests."], "structure": {"cell": {"a": 3.766, "c": 12.512}, "sites": [["Sr", "2a", 0, 0, 0], ["La", "2a", 0, 0, 0.2838], ["Al", "2a", 0, 0, 0.6365], ["O", "2a", 0, 0, 0.4795], ["O", "2a", 0, 0, 0.8028], ["O", "4b", 0, 0.5, 0.1461]], "relaxed_in": "r²SCAN", "starting_structure": "a calculated one from the Materials Project"}, "values": {"mean_charges_e": {"Sr": 1.57, "La": 2.1, "Al": 2.58, "O": -1.56}, "charges_of_unlike_sites_e": {"O1": -1.55, "O2": -1.51, "O3": -1.6}, "mean_basin_volumes_Å3": {"Sr": 15.3, "La": 17.7, "Al": 3.2, "O": 13.1}}, "ground_state": {"method": "r²SCAN", "program": "our DFT code", "energy_above_hull_meV_per_atom": 5, "magnetic_order": "none"}, "notes_on_the_results": {"notes": ["The remaining notes are on the crystal's structure and ground state.", "The crystal lies 5 meV per atom above another structure of this formula, one from our own calculations in space group C2/m."]}, "run_times": {"this_property": ["Our DFT code, r²SCAN single point with Bader charges (7 atoms, 400 k-points): 9 s on 4 vCPUs (AMD EPYC)."]}}